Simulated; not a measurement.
{"series": "Core levels after adsorption of ZrCp(NMe2)3 on hydroxylated crystalline oxides", "what_changes": "the oxide", "about": "These values are gathered from the members' own records, and the series may have further members that aren't given here. A pair of members is compared in the methods that have both. The methods disagree on it if two put it in opposite orders, each by more than any stated margin, and it's otherwise too close to tell if one is within that margin. Signs are counted likewise. A percentage is null where the mean size is within the margin. Agreement between methods doesn't show that they're right.", "quantities": [{"quantity": "Zr 3d5/2 binding energy from the clean face's vacuum level, in eV", "methods_and_checks": ["Plane-wave PAW DFT in VASP 6.6.1, as the difference of total energies with and without a core hole, corrected on a surface for the hole's periodic images. Each functional takes the same structure, which r²SCAN+rVV10 in our DFT code relaxed, mostly from a learned potential's proposal. Each element's binding energies are tied to one measured line, so the functionals' agreement on their size shows little, and it's their changes between members that test them. The runs have a frozen core, and on our test molecules r²SCAN's 2p shifts of Al, Si, P and S were on average 6 to 7% larger than all-electron PySCF's, by up to 0.6 eV, and some metals' were off by as large a share or more. A small shift whose initial- and final-state parts nearly cancel can be off by a larger one. A member with unlike atoms of an element gives the sort that its note names. Unless the quantity names an element, that atom can be of another element from one member to the next, as the one that binds comes first. Outside metals each face has its own zero, its vacuum level, so a change of binding energy between faces includes that of their potentials, and spectra wouldn't show it as it stands. Members can differ in their site and coverage, and their own records have the known errors."], "members": [{"member": "hydroxylated α-Al₂O₃(0001), with 15.3 bridging OH per nm²", "note": "3d5/2 of Zr in ZrCp(NMe2)3 (which has no bond to the surface), bonded to 3 N and 5 C; its sort is unchecked against measurements", "r²SCAN": 184.6, "HSE06": 184.53, "PBEsol": 184.32}, {"member": "α-cristobalite SiO₂(101) with 4.9 single silanols per nm²", "note": "3d5/2 of Zr in ZrCp(NMe2)3 (which has no bond to the surface), bonded to 3 N and 5 C; its sort is unchecked against measurements", "r²SCAN": 186.2, "HSE06": 186.12, "PBEsol": 185.9}, {"member": "hydroxylated monoclinic ZrO₂(-111), with 4.5 bridging OH per nm²", "note": "3d5/2 of Zr in ZrCp(NMe2)3, bonded to 3 N and 2 C, and to 2 O of the surface; its own record has a doubt; its sort is unchecked against measurements", "r²SCAN": 185.69, "HSE06": 185.72, "PBEsol": 185.38}, {"member": "hydroxylated monoclinic HfO₂(-111), with 2.3 terminal OH and 2.3 bridging OH per nm²", "note": "3d5/2 of Zr in ZrCp(NMe2)3, bonded to 3 N and 5 C; its sort is unchecked against measurements", "r²SCAN": 186.18, "HSE06": 186.13, "PBEsol": 185.88}], "agreement": {"margin": 0.1, "all methods": {"on_each_member's_sign": {"agree": 4, "disagree": 0}, "on_each_pair's_order": {"agree": 5, "disagree": 0, "too_close_to_tell": 1}}, "HSE06 against r²SCAN": {"on_each_member's_sign": {"agree": 4, "disagree": 0}, "on_each_pair's_order": {"agree": 5, "disagree": 0, "too_close_to_tell": 1}, "mean_difference": -0.0425, "mean_absolute_difference_as_percent_of_the_mean_size": 0.0, "mean_absolute_difference_in_changes_between_members_as_percent_of_their_mean_size": 6.6}, "PBEsol against r²SCAN": {"on_each_member's_sign": {"agree": 4, "disagree": 0}, "on_each_pair's_order": {"agree": 5, "disagree": 0, "too_close_to_tell": 1}, "mean_difference": -0.297, "mean_absolute_difference_as_percent_of_the_mean_size": 0.2, "mean_absolute_difference_in_changes_between_members_as_percent_of_their_mean_size": 1.7}}}, {"quantity": "shift from free ZrCp(NMe2)3's Zr bonded to 3 N and 5 C, in eV", "methods_and_checks": ["Plane-wave PAW DFT in VASP 6.6.1, as the difference of total energies with and without a core hole, corrected on a surface for the hole's periodic images. Each functional takes the same structure, which r²SCAN+rVV10 in our DFT code relaxed, mostly from a learned potential's proposal. Each element's binding energies are tied to one measured line, so the functionals' agreement on their size shows little, and it's their changes between members that test them. The runs have a frozen core, and on our test molecules r²SCAN's 2p shifts of Al, Si, P and S were on average 6 to 7% larger than all-electron PySCF's, by up to 0.6 eV, and some metals' were off by as large a share or more. A small shift whose initial- and final-state parts nearly cancel can be off by a larger one. A member with unlike atoms of an element gives the sort that its note names. Unless the quantity names an element, that atom can be of another element from one member to the next, as the one that binds comes first. Outside metals each face has its own zero, its vacuum level, so a change of binding energy between faces includes that of their potentials, and spectra wouldn't show it as it stands. Members can differ in their site and coverage, and their own records have the known errors."], "members": [{"member": "hydroxylated α-Al₂O₃(0001), with 15.3 bridging OH per nm²", "note": "3d5/2 of Zr in ZrCp(NMe2)3 (which has no bond to the surface), bonded to 3 N and 5 C; counted from free ZrCp(NMe2)3's Zr bonded to 3 N and 5 C; its sort is unchecked against measurements", "r²SCAN": -0.86, "HSE06": -0.87, "PBEsol": -0.87}, {"member": "α-cristobalite SiO₂(101) with 4.9 single silanols per nm²", "note": "3d5/2 of Zr in ZrCp(NMe2)3 (which has no bond to the surface), bonded to 3 N and 5 C; counted from free ZrCp(NMe2)3's Zr bonded to 3 N and 5 C; its sort is unchecked against measurements", "r²SCAN": 0.74, "HSE06": 0.72, "PBEsol": 0.71}, {"member": "hydroxylated monoclinic ZrO₂(-111), with 4.5 bridging OH per nm²", "note": "3d5/2 of Zr in ZrCp(NMe2)3, bonded to 3 N and 2 C, and to 2 O of the surface; counted from free ZrCp(NMe2)3's Zr bonded to 3 N and 5 C; its own record has a doubt; its sort is unchecked against measurements", "r²SCAN": 0.23, "HSE06": 0.33, "PBEsol": 0.19}, {"member": "hydroxylated monoclinic HfO₂(-111), with 2.3 terminal OH and 2.3 bridging OH per nm²", "note": "3d5/2 of Zr in ZrCp(NMe2)3, bonded to 3 N and 5 C; counted from free ZrCp(NMe2)3's Zr bonded to 3 N and 5 C; its sort is unchecked against measurements", "r²SCAN": 0.72, "HSE06": 0.73, "PBEsol": 0.69}], "agreement": {"margin": 0.1, "all methods": {"on_each_member's_sign": {"agree": 4, "disagree": 0}, "on_each_pair's_order": {"agree": 5, "disagree": 0, "too_close_to_tell": 1}}, "HSE06 against r²SCAN": {"on_each_member's_sign": {"agree": 4, "disagree": 0}, "on_each_pair's_order": {"agree": 5, "disagree": 0, "too_close_to_tell": 1}, "mean_difference": 0.02, "mean_absolute_difference_as_percent_of_the_mean_size": 5.5, "mean_absolute_difference_in_changes_between_members_as_percent_of_their_mean_size": 7.2}, "PBEsol against r²SCAN": {"on_each_member's_sign": {"agree": 4, "disagree": 0}, "on_each_pair's_order": {"agree": 5, "disagree": 0, "too_close_to_tell": 1}, "mean_difference": -0.0275, "mean_absolute_difference_as_percent_of_the_mean_size": 4.3, "mean_absolute_difference_in_changes_between_members_as_percent_of_their_mean_size": 1.7}}}, {"quantity": "N 1s binding energy from the clean face's vacuum level, in eV", "methods_and_checks": ["Plane-wave PAW DFT in VASP 6.6.1, as the difference of total energies with and without a core hole, corrected on a surface for the hole's periodic images. Each functional takes the same structure, which r²SCAN+rVV10 in our DFT code relaxed, mostly from a learned potential's proposal. Each element's binding energies are tied to one measured line, so the functionals' agreement on their size shows little, and it's their changes between members that test them. The runs have a frozen core, and on our test molecules r²SCAN's 2p shifts of Al, Si, P and S were on average 6 to 7% larger than all-electron PySCF's, by up to 0.6 eV, and some metals' were off by as large a share or more. A small shift whose initial- and final-state parts nearly cancel can be off by a larger one. A member with unlike atoms of an element gives the sort that its note names. Unless the quantity names an element, that atom can be of another element from one member to the next, as the one that binds comes first. Outside metals each face has its own zero, its vacuum level, so a change of binding energy between faces includes that of their potentials, and spectra wouldn't show it as it stands. Members can differ in their site and coverage, and their own records have the known errors."], "members": [{"member": "hydroxylated α-Al₂O₃(0001), with 15.3 bridging OH per nm²", "note": "1s of N in ZrCp(NMe2)3 (which has no bond to the surface), bonded to 2 C and Zr; its sort is unchecked against measurements", "r²SCAN": 401.83, "HSE06": 401.83, "PBEsol": 402.01}, {"member": "α-cristobalite SiO₂(101) with 4.9 single silanols per nm²", "note": "1s of N in ZrCp(NMe2)3 (which has no bond to the surface), bonded to 2 C and Zr; its sort is unchecked against measurements", "r²SCAN": 403.39, "HSE06": 403.38, "PBEsol": 403.57}, {"member": "hydroxylated monoclinic ZrO₂(-111), with 4.5 bridging OH per nm²", "note": "1s of N in ZrCp(NMe2)3, bonded to 2 C and Zr, and to Zr of the surface; its own record has a doubt; its sort is unchecked against measurements", "r²SCAN": 402.48, "HSE06": 402.56, "PBEsol": 402.66}, {"member": "hydroxylated monoclinic HfO₂(-111), with 2.3 terminal OH and 2.3 bridging OH per nm²", "note": "1s of N in ZrCp(NMe2)3, bonded to 2 C and Zr, and to Hf of the surface; its sort is unchecked against measurements", "r²SCAN": 403.09, "HSE06": 403.2, "PBEsol": 403.22}], "agreement": {"margin": 0.1, "all methods": {"on_each_member's_sign": {"agree": 4, "disagree": 0}, "on_each_pair's_order": {"agree": 6, "disagree": 0}}, "HSE06 against r²SCAN": {"on_each_member's_sign": {"agree": 4, "disagree": 0}, "on_each_pair's_order": {"agree": 6, "disagree": 0}, "mean_difference": 0.045, "mean_absolute_difference_as_percent_of_the_mean_size": 0.0, "mean_absolute_difference_in_changes_between_members_as_percent_of_their_mean_size": 8.3}, "PBEsol against r²SCAN": {"on_each_member's_sign": {"agree": 4, "disagree": 0}, "on_each_pair's_order": {"agree": 6, "disagree": 0}, "mean_difference": 0.168, "mean_absolute_difference_as_percent_of_the_mean_size": 0.0, "mean_absolute_difference_in_changes_between_members_as_percent_of_their_mean_size": 2.8}}}, {"quantity": "shift from free ZrCp(NMe2)3's N bonded to 2 C and Zr, in eV", "methods_and_checks": ["Plane-wave PAW DFT in VASP 6.6.1, as the difference of total energies with and without a core hole, corrected on a surface for the hole's periodic images. Each functional takes the same structure, which r²SCAN+rVV10 in our DFT code relaxed, mostly from a learned potential's proposal. Each element's binding energies are tied to one measured line, so the functionals' agreement on their size shows little, and it's their changes between members that test them. The runs have a frozen core, and on our test molecules r²SCAN's 2p shifts of Al, Si, P and S were on average 6 to 7% larger than all-electron PySCF's, by up to 0.6 eV, and some metals' were off by as large a share or more. A small shift whose initial- and final-state parts nearly cancel can be off by a larger one. A member with unlike atoms of an element gives the sort that its note names. Unless the quantity names an element, that atom can be of another element from one member to the next, as the one that binds comes first. Outside metals each face has its own zero, its vacuum level, so a change of binding energy between faces includes that of their potentials, and spectra wouldn't show it as it stands. Members can differ in their site and coverage, and their own records have the known errors."], "members": [{"member": "hydroxylated α-Al₂O₃(0001), with 15.3 bridging OH per nm²", "note": "1s of N in ZrCp(NMe2)3 (which has no bond to the surface), bonded to 2 C and Zr; counted from free ZrCp(NMe2)3's N bonded to 2 C and Zr (the mean of 3 such atoms, at 402.79 eV in r²SCAN, which lie from 402.59 to 402.92); its sort is unchecked against measurements", "r²SCAN": -0.96, "HSE06": -0.98, "PBEsol": -0.98}, {"member": "α-cristobalite SiO₂(101) with 4.9 single silanols per nm²", "note": "1s of N in ZrCp(NMe2)3 (which has no bond to the surface), bonded to 2 C and Zr; counted from free ZrCp(NMe2)3's N bonded to 2 C and Zr (the mean of 3 such atoms, at 402.79 eV in r²SCAN, which lie from 402.59 to 402.92); its sort is unchecked against measurements", "r²SCAN": 0.6, "HSE06": 0.57, "PBEsol": 0.58}, {"member": "hydroxylated monoclinic ZrO₂(-111), with 4.5 bridging OH per nm²", "note": "1s of N in ZrCp(NMe2)3, bonded to 2 C and Zr, and to Zr of the surface; counted from free ZrCp(NMe2)3's N bonded to 2 C and Zr (the mean of 3 such atoms, at 402.79 eV in r²SCAN, which lie from 402.59 to 402.92); its own record has a doubt; its sort is unchecked against measurements", "r²SCAN": -0.31, "HSE06": -0.25, "PBEsol": -0.33}, {"member": "hydroxylated monoclinic HfO₂(-111), with 2.3 terminal OH and 2.3 bridging OH per nm²", "note": "1s of N in ZrCp(NMe2)3, bonded to 2 C and Zr, and to Hf of the surface; counted from free ZrCp(NMe2)3's N bonded to 2 C and Zr (the mean of 3 such atoms, at 402.79 eV in r²SCAN, which lie from 402.59 to 402.92); its sort is unchecked against measurements", "HSE06": 0.39, "PBEsol": 0.23}]}, {"quantity": "C 1s binding energy from the clean face's vacuum level, in eV", "methods_and_checks": ["Plane-wave PAW DFT in VASP 6.6.1, as the difference of total energies with and without a core hole, corrected on a surface for the hole's periodic images. Each functional takes the same structure, which r²SCAN+rVV10 in our DFT code relaxed, mostly from a learned potential's proposal. Each element's binding energies are tied to one measured line, so the functionals' agreement on their size shows little, and it's their changes between members that test them. The runs have a frozen core, and on our test molecules r²SCAN's 2p shifts of Al, Si, P and S were on average 6 to 7% larger than all-electron PySCF's, by up to 0.6 eV, and some metals' were off by as large a share or more. A small shift whose initial- and final-state parts nearly cancel can be off by a larger one. A member with unlike atoms of an element gives the sort that its note names. Unless the quantity names an element, that atom can be of another element from one member to the next, as the one that binds comes first. Outside metals each face has its own zero, its vacuum level, so a change of binding energy between faces includes that of their potentials, and spectra wouldn't show it as it stands. Members can differ in their site and coverage, and their own records have the known errors."], "members": [{"member": "hydroxylated α-Al₂O₃(0001), with 15.3 bridging OH per nm²", "note": "1s of C in ZrCp(NMe2)3 (which has no bond to the surface), bonded to 3 H and N; its sort is unchecked against measurements", "r²SCAN": 289.59, "HSE06": 289.58, "PBEsol": 289.55}, {"member": "α-cristobalite SiO₂(101) with 4.9 single silanols per nm²", "note": "1s of C in ZrCp(NMe2)3 (which has no bond to the surface), bonded to H, 2 C and Zr; its sort is unchecked against measurements", "r²SCAN": 290.32, "HSE06": 290.42, "PBEsol": 290.34}, {"member": "hydroxylated monoclinic ZrO₂(-111), with 4.5 bridging OH per nm²", "note": "1s of C in ZrCp(NMe2)3, bonded to 3 H and N; its own record has a doubt; its sort is unchecked against measurements", "r²SCAN": 289.67, "HSE06": 289.7, "PBEsol": 289.63}, {"member": "hydroxylated monoclinic HfO₂(-111), with 2.3 terminal OH and 2.3 bridging OH per nm²", "note": "1s of C in ZrCp(NMe2)3, bonded to 3 H and N; its sort is unchecked against measurements", "r²SCAN": 290.87, "HSE06": 290.89, "PBEsol": 290.82}], "agreement": {"margin": 0.1, "all methods": {"on_each_member's_sign": {"agree": 4, "disagree": 0}, "on_each_pair's_order": {"agree": 5, "disagree": 0, "too_close_to_tell": 1}}, "HSE06 against r²SCAN": {"on_each_member's_sign": {"agree": 4, "disagree": 0}, "on_each_pair's_order": {"agree": 5, "disagree": 0, "too_close_to_tell": 1}, "mean_difference": 0.035, "mean_absolute_difference_as_percent_of_the_mean_size": 0.0, "mean_absolute_difference_in_changes_between_members_as_percent_of_their_mean_size": 7.6}, "PBEsol against r²SCAN": {"on_each_member's_sign": {"agree": 4, "disagree": 0}, "on_each_pair's_order": {"agree": 5, "disagree": 0, "too_close_to_tell": 1}, "mean_difference": -0.0275, "mean_absolute_difference_as_percent_of_the_mean_size": 0.0, "mean_absolute_difference_in_changes_between_members_as_percent_of_their_mean_size": 4.7}}}, {"quantity": "shift from free ZrCp(NMe2)3's C bonded to 3 H and N, in eV", "methods_and_checks": ["Plane-wave PAW DFT in VASP 6.6.1, as the difference of total energies with and without a core hole, corrected on a surface for the hole's periodic images. Each functional takes the same structure, which r²SCAN+rVV10 in our DFT code relaxed, mostly from a learned potential's proposal. Each element's binding energies are tied to one measured line, so the functionals' agreement on their size shows little, and it's their changes between members that test them. The runs have a frozen core, and on our test molecules r²SCAN's 2p shifts of Al, Si, P and S were on average 6 to 7% larger than all-electron PySCF's, by up to 0.6 eV, and some metals' were off by as large a share or more. A small shift whose initial- and final-state parts nearly cancel can be off by a larger one. A member with unlike atoms of an element gives the sort that its note names. Unless the quantity names an element, that atom can be of another element from one member to the next, as the one that binds comes first. Outside metals each face has its own zero, its vacuum level, so a change of binding energy between faces includes that of their potentials, and spectra wouldn't show it as it stands. Members can differ in their site and coverage, and their own records have the known errors."], "members": [{"member": "hydroxylated α-Al₂O₃(0001), with 15.3 bridging OH per nm²", "note": "1s of C in ZrCp(NMe2)3 (which has no bond to the surface), bonded to 3 H and N; counted from free ZrCp(NMe2)3's C bonded to 3 H and N; its sort is unchecked against measurements", "r²SCAN": -1.22, "HSE06": -1.23, "PBEsol": -1.25}, {"member": "α-cristobalite SiO₂(101) with 4.9 single silanols per nm²", "note": "1s of C in ZrCp(NMe2)3 (which has no bond to the surface), bonded to 3 H and N; counted from free ZrCp(NMe2)3's C bonded to 3 H and N; its sort is unchecked against measurements", "r²SCAN": 0.29, "HSE06": 0.29, "PBEsol": 0.25}, {"member": "hydroxylated monoclinic ZrO₂(-111), with 4.5 bridging OH per nm²", "note": "1s of C in ZrCp(NMe2)3, bonded to 3 H and N; counted from free ZrCp(NMe2)3's C bonded to 3 H and N; its own record has a doubt; its sort is unchecked against measurements", "r²SCAN": -1.14, "HSE06": -1.11, "PBEsol": -1.17}, {"member": "hydroxylated monoclinic HfO₂(-111), with 2.3 terminal OH and 2.3 bridging OH per nm²", "note": "1s of C in ZrCp(NMe2)3, bonded to 3 H and N; counted from free ZrCp(NMe2)3's C bonded to 3 H and N; its sort is unchecked against measurements", "r²SCAN": 0.06, "HSE06": 0.09, "PBEsol": 0.02}], "agreement": {"margin": 0.1, "all methods": {"on_each_member's_sign": {"agree": 3, "disagree": 0, "too_close_to_tell": 1}, "on_each_pair's_order": {"agree": 5, "disagree": 0, "too_close_to_tell": 1}}, "HSE06 against r²SCAN": {"on_each_member's_sign": {"agree": 3, "disagree": 0, "too_close_to_tell": 1}, "on_each_pair's_order": {"agree": 5, "disagree": 0, "too_close_to_tell": 1}, "mean_difference": 0.0125, "mean_absolute_difference_as_percent_of_the_mean_size": 2.6, "mean_absolute_difference_in_changes_between_members_as_percent_of_their_mean_size": 2.6}, "PBEsol against r²SCAN": {"on_each_member's_sign": {"agree": 3, "disagree": 0, "too_close_to_tell": 1}, "on_each_pair's_order": {"agree": 5, "disagree": 0, "too_close_to_tell": 1}, "mean_difference": -0.035, "mean_absolute_difference_as_percent_of_the_mean_size": 5.2, "mean_absolute_difference_in_changes_between_members_as_percent_of_their_mean_size": 0.7}}}, {"quantity": "shift from free ZrCp(NMe2)3's C bonded to H, 2 C and Zr, in eV", "methods_and_checks": ["Plane-wave PAW DFT in VASP 6.6.1, as the difference of total energies with and without a core hole, corrected on a surface for the hole's periodic images. Each functional takes the same structure, which r²SCAN+rVV10 in our DFT code relaxed, mostly from a learned potential's proposal. Each element's binding energies are tied to one measured line, so the functionals' agreement on their size shows little, and it's their changes between members that test them. The runs have a frozen core, and on our test molecules r²SCAN's 2p shifts of Al, Si, P and S were on average 6 to 7% larger than all-electron PySCF's, by up to 0.6 eV, and some metals' were off by as large a share or more. A small shift whose initial- and final-state parts nearly cancel can be off by a larger one. A member with unlike atoms of an element gives the sort that its note names. Unless the quantity names an element, that atom can be of another element from one member to the next, as the one that binds comes first. Outside metals each face has its own zero, its vacuum level, so a change of binding energy between faces includes that of their potentials, and spectra wouldn't show it as it stands. Members can differ in their site and coverage, and their own records have the known errors."], "members": [{"member": "hydroxylated α-Al₂O₃(0001), with 15.3 bridging OH per nm²", "note": "1s of C in ZrCp(NMe2)3 (which has no bond to the surface), bonded to H, 2 C and Zr; counted from free ZrCp(NMe2)3's C bonded to H, 2 C and Zr; its sort is unchecked against measurements", "r²SCAN": -0.97, "HSE06": -0.98, "PBEsol": -0.99}, {"member": "α-cristobalite SiO₂(101) with 4.9 single silanols per nm²", "note": "1s of C in ZrCp(NMe2)3 (which has no bond to the surface), bonded to H, 2 C and Zr; counted from free ZrCp(NMe2)3's C bonded to H, 2 C and Zr; its sort is unchecked against measurements", "r²SCAN": 0.49, "HSE06": 0.47, "PBEsol": 0.45}, {"member": "hydroxylated monoclinic ZrO₂(-111), with 4.5 bridging OH per nm²", "note": "1s of C in ZrCp(NMe2)3, bonded to H, 2 C and Zr; counted from free ZrCp(NMe2)3's C bonded to H, 2 C and Zr; its own record has a doubt; its sort is unchecked against measurements", "r²SCAN": -1.54, "HSE06": -1.61, "PBEsol": -1.48}, {"member": "hydroxylated monoclinic HfO₂(-111), with 2.3 terminal OH and 2.3 bridging OH per nm²", "note": "1s of C in ZrCp(NMe2)3, bonded to H, 2 C and Zr; counted from free ZrCp(NMe2)3's C bonded to H, 2 C and Zr; its sort is unchecked against measurements", "r²SCAN": 0.16, "HSE06": 0.18, "PBEsol": 0.13}], "agreement": {"margin": 0.1, "all methods": {"on_each_member's_sign": {"agree": 4, "disagree": 0}, "on_each_pair's_order": {"agree": 6, "disagree": 0}}, "HSE06 against r²SCAN": {"on_each_member's_sign": {"agree": 4, "disagree": 0}, "on_each_pair's_order": {"agree": 6, "disagree": 0}, "mean_difference": -0.02, "mean_absolute_difference_as_percent_of_the_mean_size": 3.8, "mean_absolute_difference_in_changes_between_members_as_percent_of_their_mean_size": 3.9}, "PBEsol against r²SCAN": {"on_each_member's_sign": {"agree": 4, "disagree": 0}, "on_each_pair's_order": {"agree": 6, "disagree": 0}, "mean_difference": -0.0075, "mean_absolute_difference_as_percent_of_the_mean_size": 4.7, "mean_absolute_difference_in_changes_between_members_as_percent_of_their_mean_size": 4.3}}}, {"quantity": "shift from the substrate's own line, of a surface atom that the species has changed, in eV", "methods_and_checks": ["Plane-wave PAW DFT in VASP 6.6.1, as the difference of total energies with and without a core hole, corrected on a surface for the hole's periodic images. Each functional takes the same structure, which r²SCAN+rVV10 in our DFT code relaxed, mostly from a learned potential's proposal. Each element's binding energies are tied to one measured line, so the functionals' agreement on their size shows little, and it's their changes between members that test them. The runs have a frozen core, and on our test molecules r²SCAN's 2p shifts of Al, Si, P and S were on average 6 to 7% larger than all-electron PySCF's, by up to 0.6 eV, and some metals' were off by as large a share or more. A small shift whose initial- and final-state parts nearly cancel can be off by a larger one. A member with unlike atoms of an element gives the sort that its note names. Unless the quantity names an element, that atom can be of another element from one member to the next, as the one that binds comes first. Outside metals each face has its own zero, its vacuum level, so a change of binding energy between faces includes that of their potentials, and spectra wouldn't show it as it stands. Members can differ in their site and coverage, and their own records have the known errors."], "members": [{"member": "hydroxylated monoclinic ZrO₂(-111), with 4.5 bridging OH per nm²", "note": "3d5/2 of surface Zr bonded to 6 O, and to N of the species; its own record has a doubt; its sort is unchecked against measurements", "r²SCAN": -0.05, "HSE06": -0.02, "PBEsol": -0.05}, {"member": "hydroxylated monoclinic HfO₂(-111), with 2.3 terminal OH and 2.3 bridging OH per nm²", "note": "4f7/2 of surface Hf bonded to 6 O, and to N of the species; its sort is unchecked against measurements", "r²SCAN": 0.09, "HSE06": 0.12, "PBEsol": 0.07}], "agreement": {"margin": 0.1, "all methods": {"on_each_member's_sign": {"agree": 0, "disagree": 0, "too_close_to_tell": 2}, "on_each_pair's_order": {"agree": 1, "disagree": 0}}, "HSE06 against r²SCAN": {"on_each_member's_sign": {"agree": 0, "disagree": 0, "too_close_to_tell": 2}, "on_each_pair's_order": {"agree": 1, "disagree": 0}, "mean_difference": 0.03, "mean_absolute_difference_as_percent_of_the_mean_size": null, "mean_absolute_difference_in_changes_between_members_as_percent_of_their_mean_size": 0.0}, "PBEsol against r²SCAN": {"on_each_member's_sign": {"agree": 0, "disagree": 0, "too_close_to_tell": 2}, "on_each_pair's_order": {"agree": 1, "disagree": 0}, "mean_difference": -0.01, "mean_absolute_difference_as_percent_of_the_mean_size": null, "mean_absolute_difference_in_changes_between_members_as_percent_of_their_mean_size": 14.3}}}]}